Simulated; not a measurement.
{"formula": "C10H10MnN8O6", "space_group": "P-1", "property": "lattice thermal conductivity", "of": {"temperature_K": 300}, "method": {"name": "the phonons' Boltzmann equation with three-phonon, four-phonon and isotope scattering but none by spins, and wave-like tunnelling between branches, on forces from r²SCAN+rVV10", "program": "The DFT code, phono3py 4.13 and FourPhonon 1.3, with our own scripts for the force constants", "known_error": "Our test against measurement left out runs that failed such a check."}, "notes": ["The forces are those of the ferromagnetic state that was calculated, at 0 K. Heat that the spins carry is left out, and so is their scattering of phonons. That scattering would lower the lattice's part, above all where the spins are disordered. In our test at 300 K, MnF₂, MnO and MnTe, and NiO and Fe₂O₃ with a U, came out at 0.7 to 1.4 times their measured conductivities, but Cr₂O₃ at 3.4 times.", "An element's sites are numbered in the order in which the structure lists them.", "Wavevectors q are in the reciprocal axes of the conventional cell.", "The remaining notes are on the crystal's structure and ground state.", "Without a U, the gap in r²SCAN+rVV10 of a compound with moments on an open d shell can be several times too narrow.", "r²SCAN+rVV10 can choose the wrong magnetic order, or give one to a crystal that really has none."], "caution": "Some of these results are doubtful; see the notes after them.", "values": {"conductivity_W_per_m_K": null}, "structure": {"cell": {"a": 4.802, "b": 8.267, "c": 9.191, "alpha": 73.92, "beta": 91.15, "gamma": 76.42}, "sites": [["Mn", "1a", 0, 0, 0], ["C", "2i", 0.1219, 0.2728, 0.1259], ["C", "2i", 0.1276, 0.4472, 0.3028], ["C", "2i", 0.1326, 0.771, 0.6436], ["C", "2i", 0.2074, 0.4034, 0.1685], ["C", "2i", 0.3068, 0.9728, 0.6674], ["O", "2i", 0.1751, 0.2189, 0.011], ["O", "2i", 0.2039, 0.5639, 0.3453], ["O", "2i", 0.365, 0.819, 0.1468], ["N", "2i", 0.0452, 0.6435, 0.6062], ["N", "2i", 0.0512, 0.8085, 0.773], ["N", "2i", 0.1642, 0.9398, 0.7898], ["N", "2i", 0.2947, 0.873, 0.5738], ["H", "2i", 0.1082, 0.612, 0.5075], ["H", "2i", 0.3223, 0.717, 0.2203], ["H", "2i", 0.3393, 0.4758, 0.097], ["H", "2i", 0.4265, 0.0712, 0.6457], ["H", "2i", 0.4641, 0.2196, 0.9032]], "relaxed_in": "r²SCAN+rVV10", "starting_structure": "a measured one from the Crystallography Open Database"}, "ground_state": {"method": "r²SCAN+rVV10", "program": "dft", "energy_above_hull_meV_per_atom": 162, "magnetic_order": "ferromagnetic", "kind_of_order_is_decided_in_this_method": false}, "notes_on_the_results": {"notes": ["The conductivity isn't settled, since much of the heat would pass by tunnelling between modes, which this method overestimates in a crystal of weakly bound layers, chains or molecules.", "The solution itself came to 1.80 W/(m K), as a mean over directions. That and the figures below may be far off, and count as no values. The force constants were fitted to the forces in 142 randomly displaced supercells, with Born charges found by perturbation theory with PBEsol+U, on the crystal as relaxed in that, with a U of 3.9 eV on Mn.", "By direction, the solution came to 1.38 W/(m K) along a, 2.12 along b and 2.44 along c, and its principal values are 0.63, 2.05 and 2.72. The lowest lies 33° from the normal to b and c. The lowest isn't settled, since much of it is tunnelling between modes, which this method overestimates across weakly bound layers or chains. The middle principal value, 2.05, may be too high, since 46% of it is tunnelling between modes, which this method overestimates across weakly bound chains or molecules.", "The heat capacity is 1.79 MJ/(m³ K). In displacements as large as classical thermal motion's, the cubic forces are 12% of the harmonic ones. The strongest bonds set that figure, which says little of a loosely held atom. Over all the modes, most of which carry little heat, the phonons' widths are on average 6.4% of their frequencies, and would be 2.3% without four-phonon scattering. Four-phonon collisions make 27% of the scattering of those that carry the heat.", "Half of the heat is carried by phonons below 42 cm⁻¹, and nine tenths below 112, in a spectrum that reaches 3456 and whose widest gap runs from 1726 to 2934. Half is carried by free paths of over 16 nm, in modes that hold 0.67% of the heat capacity. Half is carried by phonons that are faster than 3.1 km/s, and half by those that live longer than 4.6 ps. These medians follow whichever modes still carry the heat, so more scattering can raise them.", "By frequency, 40% of the heat is carried below 40 cm⁻¹, and from there, in steps of 20 cm⁻¹, the shares are 33, 11, 4, 2, 2, 2 and 2%, with 4% above 180. By branch, counted from the lowest at each wavevector, the first 6 carry 17, 35, 22, 8, 3 and 2%, and the other 99 together 13%.", "These are the 8 modes with the largest shares of the heat on this mesh of 175 wavevectors, each with its number of equivalent wavevectors, its frequency, speed and lifetime, and their joint share: branch 3 at q = (0, 0, 1/5), ×2, 41 cm⁻¹, 6.1 km/s, 8.0 ps, 5.1%; branch 2 at q = (0, 1/5, 1/5), ×2, 26 cm⁻¹, 3.8 km/s, 16 ps, 4.4%; branch 2 at q = (0, 0, 1/5), ×2, 27 cm⁻¹, 3.8 km/s, 17 ps, 4.3%; branch 3 at q = (1/7, 0, 0), ×2, 39 cm⁻¹, 4.8 km/s, 7.0 ps, 4.1%; branch 3 at q = (0, 1/5, 0), ×2, 42 cm⁻¹, 6.1 km/s, 5.4 ps, 3.9%; branch 2 at q = (0, 1/5, 0), ×2, 27 cm⁻¹, 3.3 km/s, 16 ps, 3.6%; branch 2 at q = (1/7, 1/5, 0), ×2, 43 cm⁻¹, 5.6 km/s, 4.6 ps, 3.2%; branch 2 at q = (1/7, 0, −1/5), ×2, 36 cm⁻¹, 4.7 km/s, 4.5 ps, 2.0%. The modes nearest Γ also stand for the longer waves that the mesh misses, so their shares, and those of the lowest frequencies, depend on the mesh. The four-phonon rates are sampled at random, so the lifetime and share of a mode that is scattered mostly that way can be far off.", "It would be 36% higher without four-phonon scattering, the same with one isotope of each element, and the same by relaxation times, which treat every collision as resisting the flow. Tunnelling between modes gives 33% of it, or 0.59 W/(m K), which is left out of the shares of the heat above. Our own correction for the longest sound waves, which phono3py's mesh samples poorly, gives 13% of the conductivity. In grains of 100 nm, whose walls scatter every phonon, it is 1.58 W/(m K), or 88% as much. That includes 0.59 W/(m K) of tunnelling, which was calculated again with the walls' scattering added to the modes' widths. Of the heat in those grains, tunnelling aside, half is carried below 43 cm⁻¹ and nine tenths below 133, and the lowest three branches carry 70%. Tunnelling isn't calculated again for the mean values without four-phonon scattering and with one isotope of each element, but is held at 0.59 W/(m K).", "By the fitted force constants, the lowest optical mode at Γ is 58 cm⁻¹, with 40% of its kinetic energy on O (23% on O2 and 10% on O3), 25% on Mn, 19% on N (12% on N1) and 13% on C; and the lowest mode of the waves that double the cell, at q = (0, 1/2, 1/2), is 26 cm⁻¹, with 32% of its kinetic energy on O (12% on O3 and 10% on O2), 25% on Mn, 21% on N and 19% on C. Under 40 cm⁻¹ the fit can be off by tens of cm⁻¹, and can hide a weak instability. A mode can be low because its atoms are heavy, so these shares needn't show which atom is held most loosely.", "At 300 K its phonons are strongly damped. Heat then also shifts their frequencies, which is left out, and can change the value by a third or more. The widths and the four-phonon share may be too high, and the conductivity too low, since the crystal has stiff bonds, with phonons up to 3456 cm⁻¹, and where such bonds swing, as in a molecular ion, this method can overstate four-phonon scattering. Hydrogen's zero-point motion is large, and its effect on the force constants is left out. In our test, r²SCAN gave LiH 1.5 times its measured conductivity, and NaH 3 times a pressed pellet's.", "In its harmonic spectrum, by frozen waves, a mode at Γ or on the zone's boundary is too soft, beside the calculation's noise, to be sure of its frequency or that it's real.", "The remaining notes are on the crystal's structure and ground state.", "Its volume ends 5% smaller than in the measured structure from which it began. The calculation leaves out thermal and zero-point expansion.", "The magnetic order is undecided, since the lowest states are too close to rank with confidence.", "The gap depends on the order: in r²SCAN+rVV10 and on the same k-points, another state, with opposed spins and no net moment, has a gap that is 0.05 eV wider."]}, "run_times": {"this_property": ["Drawing of randomly displaced supercells: 8 s on 4 vCPUs (AMD EPYC).", "r²SCAN+rVV10 single point, 146 runs (spin-polarised): from 6 s (105 atoms, 4 k-points) to 91 s (175 atoms, 4 k-points) on 16 vCPUs, summing to 66 min.", "PBEsol+U single point (35 atoms, 36 k-points, spin-polarised): 10 s on 16 vCPUs (Intel Xeon).", "PBEsol+U relaxation, 3 runs (35 atoms, spin-polarised): from 12 s (30 k-points, 2 steps) to 66 s (36 k-points, 14 steps) on 16 vCPUs, summing to 91 s.", "PBEsol+U single point with band energies, 3 runs (35 atoms, 112 k-points, spin-polarised): from 20 s (bands at 113 k-points) to 92 s (bands at 45 k-points) on 16 vCPUs, summing to 2.8 min.", "PBEsol+U DFPT permittivity and Born charges with their ground state (35 atoms, 30 k-points, further k-points of its own for the field's response, spin-polarised): 28 s on 16 vCPUs (AMD EPYC).", "phono3py and FourPhonon, phonon Boltzmann transport with three-phonon scattering and randomly sampled four-phonon processes, after a fit of force constants to given forces (35 atoms, 175 three-phonon q-points): 52 min on 32 vCPUs (AMD EPYC).", "Together these used 47 vCPU-hours."]}}